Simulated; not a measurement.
{"formula": "KTlHgF6", "space_group": "P312", "property": "relaxed structure and formation energy", "method": {"name": "r²SCAN", "program": "our DFT code", "known_error": "On oxides and halides in our tests, it missed measured formation enthalpies by 0.07 eV per atom and volumes by 1% on average. Its competing phases and elements may have used any of our builds. Put on one zero, their energies agreed within 0.13 meV per atom in nine of ten, but about one magnetic run in fifty ended in another state."}, "notes": ["A learned potential took the relaxation's first steps, and DFT finished it. No distortion of lower symmetry was looked for, except any that an order of spins or orbitals brings, so the crystal may be unstable against one.", "The values with spin–orbit coupling rest on a further run, with no atom moved. All the others leave it out. In our tests on six compounds, our DFT code and VASP differed by 0.01 eV per atom on average in the coupling's effect on the formation energy.", "The hull is built from a list of measured and predicted phases of these elements, in the same method. Most of those were relaxed by a learned potential and then loosely by DFT, which in a few left the potential's cell as it was.", "Without spin–orbit coupling, which lowers free atoms of Tl, Pb, Bi and Po, the cohesive energy is too high.", "The formation energy is relative to bcc K, hcp Tl, solid Hg and F₂ molecules.", "Our list of phases has no other structure of this formula, so none was compared.", "The gap of a halide in r²SCAN is typically 25 to 35% too narrow, by our tests.", "With spin–orbit coupling a gap in r²SCAN is usually too narrow, so it needn't be nearer the real one than the gap without."], "values": {"formation_energy_eV_per_atom": -2.094, "energy_above_hull_meV_per_atom": 54, "cohesive_energy_eV_per_atom": 3.06, "band_gap_eV": 2.85, "gap_is_direct": false, "least_direct_gap_eV": 2.96, "density_g_per_cm3": 5.52, "volume_Å3_per_atom": 18.64, "magnetic_order": "none", "formation_energy_with_spin_orbit_eV_per_atom": -2.073, "band_gap_with_spin_orbit_eV": 2.71, "least_direct_gap_with_spin_orbit_eV": 2.8, "dimensions_of_bonding": 3, "is_polar": false, "nearest_neighbours_Å": {"Tl–F": 2.18, "Hg–F": 2.31, "K–F": 2.67}, "neighbours": {"K": "6 F at 2.67 Å [KF₆ octahedron]", "Tl": "6 F at 2.18 Å [TlF₆ octahedron, angles 81 to 95°]", "Hg": "6 F at 2.31 Å [HgF₆ octahedron, angles 75 to 97°]", "F": "1 Tl at 2.18 Å, 1 Hg at 2.31 Å (Tl–F–Hg 102°) and 1 K at 2.67 Å"}, "shortest_distances_of_other_pairs_Å": {"Tl–Hg": 3.49}, "lowest_mixture_of_other_formulas": [{"formula": "KTlF4", "space_group": "P3_1", "share_of_atoms": 0.667, "formation_energy_eV_per_atom": -2.416, "structure_is_from": "the Materials Project"}, {"formula": "HgF2", "space_group": "Fm-3m", "share_of_atoms": 0.333, "formation_energy_eV_per_atom": -1.614, "structure_is_from": "the Materials Project"}], "energy_above_that_mixture_meV_per_atom": 54}, "structure": {"cell": {"a": 6.047, "c": 5.299}, "sites": [["K", "1a", 0, 0, 0], ["Tl", "1d", "1/3", "2/3", 0.5], ["Hg", "1f", "2/3", "1/3", 0.5], ["F", "6l", 0.0167, 0.3723, 0.7168]], "relaxed_in": "r²SCAN", "before_relaxation": {"source": "a calculated one from the Alexandria database", "space_group": "P312", "cell": {"a": 6.148, "c": 5.36}, "sites": [["K", "1a", 0, 0, 0], ["Tl", "1d", "1/3", "2/3", 0.5], ["Hg", "1f", "2/3", "1/3", 0.5], ["F", "6l", 0.017, 0.3732, 0.7176]]}}, "notes_on_the_results": {"notes": ["Through its 6 F, Tl shares edges with 3 Hg. Through its 6 F, Hg shares edges with 3 Tl. That count leaves out K.", "No moments survive from a start with parallel spins.", "The band gap is indirect, from a point near k = (0.33, 0.33, 0.14) to Γ. The least direct gap lies at Γ. Here k is in the reciprocal axes of the conventional cell."]}, "run_times": {"relaxation_and_ground_state": ["The learned potential PET-MAD, first guess at the structure, which DFT may not use (9 atoms): 11 s on 4 vCPUs (Intel Xeon).", "Our DFT code, r²SCAN single point, 3 runs (9 atoms): from 4 s (4×4×4 k-mesh) to 13 s (80 k-points, spin-polarised) on 4 vCPUs (AMD EPYC), summing to 24 s.", "Our DFT code, r²SCAN relaxation (9 atoms, 80 k-points, 5 steps): 10 s on 4 vCPUs (AMD EPYC).", "Our DFT code, r²SCAN single point with band energies, 3 runs (9 atoms, 80 k-points): from 4 s (bands at 15 k-points) to 11 s (bands at 67 k-points) on 4 vCPUs (AMD EPYC), summing to 25 s.", "Our DFT code, r²SCAN+SOC single point with band energies (9 atoms, 4×4×4 k-mesh, bands at 11 k-points): 13 s on 4 vCPUs (AMD EPYC).", "Our DFT code, r²SCAN+SOC single point with band energies (9 atoms, 4×4×4 k-mesh, with a search for the band edges over many further k-points): 6 s on 16 vCPUs (AMD EPYC).", "Together these used 7.1 vCPU-minutes."]}}